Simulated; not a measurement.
{"formula": "BaLaGaS4", "space_group": "P2_1/m", "property": "Seebeck coefficient against doping and temperature", "of": {"carriers": "electrons"}, "method": {"name": "Boltzmann equation at a constant relaxation time, on r²SCAN's bands with spin–orbit coupling and without rVV10", "program": "The DFT code and BoltzTraP2 26.3.1", "known_error": "In our only tests with gaps over 1 eV in r²SCAN, on three oxides and TiCoSb, whose gaps reach 2.2 eV, it fell short of all 14 measured coefficients, typically by a third. Our checks add no k-points between the lines that a note describes, so a value can occasionally be off by several times what they show, above all where many bands cross near an edge, as in a supercell."}, "notes": ["Each mass is that of one parabolic band with as many electrons and the same conductivity or Seebeck coefficient.", "The values without an axis are for grains of all orientations side by side. In so low a symmetry the axes are the conductivity's principal ones, which are found anew at each doping and temperature.", "While one sign of carrier conducts, the coefficient depends on how the relaxation time changes with energy, and not on its length. The second set of values has scattering in proportion to the density of states, which in doped crystals missed measurements by more, nearly always falling short, and sometimes had the wrong sign.", "The highest power factor is sought among the dopings of 10¹⁷ to 10²¹ per cm³ that give the coefficient the carriers' own sign, and leave the Fermi level within 0.5 eV of the gap.", "Doping only moves the Fermi level in the static crystal's bands, which is crude at 10²¹ per cm³. Phonon drag and polarons are left out, and whether the crystal can be so doped or so heated isn't calculated.", "The remaining notes are on the crystal's structure and ground state.", "The gap in r²SCAN+rVV10 is typically 20 to 30% too narrow, by our tests."], "structure": {"cell": {"a": 6.636, "b": 6.661, "c": 8.529, "beta": 108.08}, "sites": [["Ba", "2e", 0.2369, 0.25, 0.4342], ["La", "2e", 0.2712, 0.25, 0.9452], ["Ga", "2e", 0.723, 0.25, 0.8125], ["S", "2e", 0.9171, 0.25, 0.6379], ["S", "2e", 0.9212, 0.25, 0.0805], ["S", "4f", 0.4923, 0.5087, 0.7655]], "relaxed_in": "r²SCAN+rVV10", "starting_structure": "a calculated one from the Alexandria database"}, "values": {"net_doping_per_cm3": [1e+18, 1e+19, 1e+20, 1e+21], "seebeck_coefficient_microvolt_per_K": {"300 K": [-447, -254, -92, -20], "600 K": [-536, -340, -157, -39], "900 K": [-589, -391, -201, -55]}, "seebeck_coefficient_with_scattering_by_density_of_states_microvolt_per_K": {"300 K": [-403, -212, -63, -3], "600 K": [-489, -293, -116, -7], "900 K": [null, -341, -154, -12]}, "seebeck_coefficient_by_axis_microvolt_per_K": {"best conducting": {"300 K": [-446, -253, -91, -21], "600 K": [-536, -339, -156, -39], "900 K": [-588, -390, -201, -55]}, "second": {"300 K": [-444, -250, -88, -22], "600 K": [-532, -335, -151, -42], "900 K": [-582, -385, -195, -58]}, "third": {"300 K": [null, null, null, -18], "600 K": [null, null, null, -36], "900 K": [-597, -400, -209, -51]}}, "conductivity_over_relaxation_time_1e18_per_ohm_m_s": {"300 K": [0.041, 0.41, 3.9, 31], "600 K": [0.039, 0.39, 3.8, 30], "900 K": [0.038, 0.38, 3.7, 28]}, "conductivity_over_relaxation_time_by_axis_1e18_per_ohm_m_s": {"best conducting": {"300 K": [0.051, 0.51, 4.9, 38], "600 K": [0.049, 0.49, 4.8, 37], "900 K": [0.047, 0.47, 4.6, 35]}, "second": {"300 K": [0.041, 0.41, 3.8, 28], "600 K": [0.038, 0.38, 3.7, 27], "900 K": [0.036, 0.36, 3.4, 26]}, "third": {"300 K": [null, null, null, 26], "600 K": [null, null, null, 25], "900 K": [0.03, 0.3, 3.0, 24]}}, "undoped_seebeck_coefficient_microvolt_per_K": {"900 K": null}, "undoped_seebeck_coefficient_with_scattering_by_density_of_states_microvolt_per_K": {"900 K": null}, "undoped_seebeck_coefficient_by_axis_microvolt_per_K": {"best conducting": {"900 K": null}, "second": {"900 K": null}, "third": {"900 K": null}}, "undoped_conductivity_over_relaxation_time_1e18_per_ohm_m_s": {"900 K": null}, "undoped_conductivity_over_relaxation_time_by_axis_1e18_per_ohm_m_s": {"best conducting": {"900 K": null}, "second": {"900 K": null}, "third": {"900 K": null}}, "undoped_carriers_of_each_sign_per_cm3": {"900 K": 310000000000000.0}, "fermi_level_above_the_conduction_band_bottom_eV": {"300 K": [-0.07, 0.0, 0.11, 0.46], "600 K": [-0.19, -0.07, 0.08, 0.45], "900 K": [-0.34, -0.16, 0.05, 0.44]}, "conductivity_mass_in_electron_masses": {"300 K": [0.69, 0.7, 0.72, 0.92], "600 K": [0.72, 0.72, 0.74, 0.95], "900 K": [0.75, 0.75, 0.77, 1.0]}, "seebeck_mass_in_electron_masses": {"300 K": [0.7, 0.7, 0.7, 0.68], "600 K": [0.7, 0.7, 0.7, 0.65], "900 K": [0.7, 0.7, 0.7, 0.62]}, "highest_power_factor_over_relaxation_time_1e10_W_per_m_K2_s": {"300 K": 3.5, "600 K": 9.5, "900 K": 16}, "doping_at_that_power_factor_per_cm3": {"300 K": 5e+19, "600 K": 1e+20, "900 K": 2e+20}, "seebeck_coefficient_at_that_power_factor_microvolt_per_K": {"300 K": -135, "600 K": -138, "900 K": -147}, "gap_of_these_bands_eV": 2.02}, "ground_state": {"method": "r²SCAN+rVV10", "program": "dft", "energy_above_hull_meV_per_atom": 4, "magnetic_order": "none"}, "notes_on_the_results": {"notes": ["The bands have a gap of 2.02 eV, against a gap of 2.02 eV without spin–orbit coupling. r²SCAN puts empty f bands too low and filled ones too high, so these results would be unreliable if the narrow f bands of La lay near a band edge, which this calculation doesn't tell.", "Within 0.3 eV of their bottom, the conduction bands have minima at the zone-boundary point k = (0.5, 0, 0) (one valley). Here k is in the reciprocal axes of the conventional cell. Valleys with a barrier of under 15 meV between them count as one. Where two bands cross, the interpolation can make the crossing look like a valley.", "The sums count the calculated bands' states within 1.2 eV of the band edges, with BoltzTraP2's limit on the Fermi function's argument (fd._FD_XMAX) set to 60. For the second set, our script finds the mean squared velocity at each energy in bins of 0.005 meV, on up to eight randomly shifted k-meshes.", "BoltzTraP2 interpolated the bands from 2,516 k-points that symmetry leaves distinct, and misses further points near the edges by about 1 meV. The crystal's lattice planes lie up to 8.1 Å apart, so each k-point near a band edge was put on a line of 16 across the zone, at right angles to those planes. As a check, the sums were repeated with lines of half as many, and with a Fourier series that is smoother from one line to the next, each time with other random shifts. That changes the given tables of Seebeck coefficients and conductivities by 5% or less, with a coefficient's size taken as at least 86 μV/K and at most 500. Any that it changes by over 5%, or doesn't give, is null, as is an axis's coefficient wherever its conductivity is. So is any mass or power factor that rests on one, or itself changes by over 10%, or whose best doping isn't settled.", "The undoped values hang on the gap, and the coefficient above all on the assumption that electrons and holes have the same relaxation time. At 900 K they hold only for a perfect crystal, since a real one's defects can outnumber so few carriers. At 300 and 600 K so few carriers cross the gap that they aren't given."]}, "run_times": {"this_property": ["r²SCAN single point (14 atoms, 24 k-points): 10 s on 4 vCPUs (AMD EPYC).", "r²SCAN single point (14 atoms, 120 k-points): 11 s on 16 vCPUs (AMD EPYC).", "r²SCAN single point with band energies (14 atoms, 24 k-points, bands at 76 k-points): 10 s on 16 vCPUs (AMD EPYC).", "r²SCAN single point with band energies, 2 runs (14 atoms, 24 k-points): 12 s (bands at 20 k-points) and 13 s (bands at 21 k-points) on 4 vCPUs (AMD EPYC).", "r²SCAN+SOC single point with band energies, 3 runs (14 atoms, 24 k-points): from 19 s (bands at 39 k-points) to 2.3 min (bands at 152 k-points) on 16 vCPUs, summing to 4.3 min.", "r²SCAN+SOC single point with band energies, 9 runs (14 atoms, 24 k-points, bands at 234 k-points): 78 s to 6.3 min each on 16 vCPUs (Intel Xeon), summing to 20 min.", "BoltzTraP2, band interpolation and Boltzmann transport, 3 runs (14 atoms, 12 bands): from 15 s (1,268 irreducible k-points) to 55 s (2,516 irreducible k-points) on 4 vCPUs (AMD EPYC), summing to 97 s.", "BoltzTraP2, band interpolation and search for valleys (14 atoms, 12 bands, 416 irreducible k-points): 3 s on 4 vCPUs (Intel Xeon).", "Together these used 6.7 vCPU-hours."]}}